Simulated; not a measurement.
{"series": "Ions by the loss of iPr-amd from Co(iPr-amd)X, in the gas", "what_changes": "the ligand X", "about": "These values are gathered from the members' own records, and the series may have further members that aren't given here. A pair of members is compared in the methods that have both. The methods disagree on it if two put it in opposite orders, each by more than any stated margin, and it's otherwise too close to tell if one is within that margin. Signs are counted likewise. A percentage is null where the mean size is within the margin. Agreement between methods doesn't show that they're right.", "quantities": [{"quantity": "the threshold at 0 K of dissociative attachment, with the electron on what is lost, in eV", "methods_and_checks": ["A threshold is the least energy that an electron has to bring for the parts at rest, with no barrier or resonance calculated, and a negative one means that the step gives out energy. Single points in PySCF, in a triple-zeta basis with diffuse functions (quadruple zeta for CCSD(T)), on ωB97X-D3(BJ) structures, with a shared spin–orbit shift and, unless the value is vertical, zero-point energy. A member may never have been made. Each ion has the lowest form that any start reached. Other isomers weren't searched for, and may lie lower. Thresholds of attachment aren't checked against measurements."], "members": [{"member": "e⁻ + CoH(iPr-amd) → CoH + iPr-amd⁻ (X = H)", "note": "In the reference determinant of B2GP-PLYP-D3(BJ), CoH is a mixture of spins (⟨S²⟩ is 2.83, against 2.00 for a pure triplet), which makes B2GP-PLYP-D3(BJ) less sure. In B2GP-PLYP-D3(BJ), CoH slid away from the electronic state that it started in.", "ωB97M-V": 1.64, "PBE0-D3(BJ)": 1.79, "r²SCAN-D4": 1.67, "B2GP-PLYP-D3(BJ)": 2.25}, {"member": "e⁻ + CoF(iPr-amd) → CoF + iPr-amd⁻ (X = F)", "note": "The methods disagree on the spin of CoF: the quintet is lower in B2GP-PLYP-D3(BJ), by up to 0.10 eV. The relaxed CoF is taken as the triplet in every method. In ωB97M-V, CoF is a mixture of spins (⟨S²⟩ is 2.34, against 2.00 for a pure triplet), and no energy is corrected for that.", "ωB97M-V": 2.13, "PBE0-D3(BJ)": 2.27, "r²SCAN-D4": 2.22, "B2GP-PLYP-D3(BJ)": 2.42}, {"member": "e⁻ + Co(NH2)(iPr-amd) → Co(NH2) + iPr-amd⁻ (X = NH2, amido)", "note": "In ωB97M-V, Co(NH2) is a mixture of spins (⟨S²⟩ is 2.20, against 2.00 for a pure triplet), and no energy is corrected for that.", "ωB97M-V": 2.03, "PBE0-D3(BJ)": 2.16, "r²SCAN-D4": 2.1, "B2GP-PLYP-D3(BJ)": 2.39}, {"member": "e⁻ + Co(iPr-amd)2 → Co(iPr-amd) + iPr-amd⁻ (X = iPr-amd, N,N'-diisopropylacetamidinato)", "note": "In the reference determinant of B2GP-PLYP-D3(BJ), Co(iPr-amd) is a mixture of spins (⟨S²⟩ is 2.98, against 2.00 for a pure triplet), which makes B2GP-PLYP-D3(BJ) less sure. In B2GP-PLYP-D3(BJ), Co(iPr-amd) slid away from the electronic state that it started in.", "ωB97M-V": 2.36, "PBE0-D3(BJ)": 2.45, "r²SCAN-D4": 2.32, "B2GP-PLYP-D3(BJ)": 2.81}], "agreement": {"margin": 0.05, "all methods": {"on_each_member's_sign": {"agree": 4, "disagree": 0}, "on_each_pair's_order": {"agree": 5, "disagree": 0, "too_close_to_tell": 1}}, "PBE0-D3(BJ) against ωB97M-V": {"on_each_member's_sign": {"agree": 4, "disagree": 0}, "on_each_pair's_order": {"agree": 6, "disagree": 0}, "mean_difference": 0.128, "mean_absolute_difference_as_percent_of_the_mean_size": 6.3, "mean_absolute_difference_in_changes_between_members_as_percent_of_their_mean_size": 8.4}, "r²SCAN-D4 against ωB97M-V": {"on_each_member's_sign": {"agree": 4, "disagree": 0}, "on_each_pair's_order": {"agree": 6, "disagree": 0}, "mean_difference": 0.0375, "mean_absolute_difference_as_percent_of_the_mean_size": 2.8, "mean_absolute_difference_in_changes_between_members_as_percent_of_their_mean_size": 19.0}, "B2GP-PLYP-D3(BJ) against ωB97M-V": {"on_each_member's_sign": {"agree": 4, "disagree": 0}, "on_each_pair's_order": {"agree": 5, "disagree": 0, "too_close_to_tell": 1}, "mean_difference": 0.428, "mean_absolute_difference_as_percent_of_the_mean_size": 21.0, "mean_absolute_difference_in_changes_between_members_as_percent_of_their_mean_size": 46.5}}}, {"quantity": "the threshold at 0 K of dissociative ionisation, in eV", "methods_and_checks": ["A threshold is the least energy that an electron has to bring for the parts at rest, with no barrier or resonance calculated, and a negative one means that the step gives out energy. Single points in PySCF, in a triple-zeta basis with diffuse functions (quadruple zeta for CCSD(T)), on ωB97X-D3(BJ) structures, with a shared spin–orbit shift and, unless the value is vertical, zero-point energy. A member may never have been made. Each ion has the lowest form that any start reached. Other isomers weren't searched for, and may lie lower. The check that follows covers only the members that are marked as within it. On 16 measured thresholds of dissociative ionisation (of halomethanes, three hydrides and three carbonyls), ωB97M-V is off by a mean of 0.25 eV (2.1%), which passes the limit of 3% that was set beforehand, as do its trends."], "members": [{"member": "e⁻ + CoH(iPr-amd) → CoH⁺ + iPr-amd + 2 e⁻ (X = H)", "ωB97M-V": 11.6, "PBE0-D3(BJ)": 11.52, "r²SCAN-D4": 11.65, "B2GP-PLYP-D3(BJ)": 11.74}, {"member": "e⁻ + CoF(iPr-amd) → CoF⁺ + iPr-amd + 2 e⁻ (X = F)", "ωB97M-V": 12.74, "PBE0-D3(BJ)": 12.67, "r²SCAN-D4": 12.8, "B2GP-PLYP-D3(BJ)": 12.88}, {"member": "e⁻ + Co(NH2)(iPr-amd) → Co(NH2)⁺ + iPr-amd + 2 e⁻ (X = NH2, amido)", "ωB97M-V": 11.25, "PBE0-D3(BJ)": 11.12, "r²SCAN-D4": 11.15, "B2GP-PLYP-D3(BJ)": 11.49}, {"member": "e⁻ + Co(iPr-amd)2 → Co(iPr-amd)⁺ + iPr-amd + 2 e⁻ (X = iPr-amd, N,N'-diisopropylacetamidinato)", "ωB97M-V": 10.11, "PBE0-D3(BJ)": 9.93, "r²SCAN-D4": 9.84, "B2GP-PLYP-D3(BJ)": 10.25}], "agreement": {"margin": 0.05, "all methods": {"on_each_member's_sign": {"agree": 4, "disagree": 0}, "on_each_pair's_order": {"agree": 6, "disagree": 0}}, "PBE0-D3(BJ) against ωB97M-V": {"on_each_member's_sign": {"agree": 4, "disagree": 0}, "on_each_pair's_order": {"agree": 6, "disagree": 0}, "mean_difference": -0.115, "mean_absolute_difference_as_percent_of_the_mean_size": 1.0, "mean_absolute_difference_in_changes_between_members_as_percent_of_their_mean_size": 4.6}, "r²SCAN-D4 against ωB97M-V": {"on_each_member's_sign": {"agree": 4, "disagree": 0}, "on_each_pair's_order": {"agree": 6, "disagree": 0}, "mean_difference": -0.065, "mean_absolute_difference_as_percent_of_the_mean_size": 1.1, "mean_absolute_difference_in_changes_between_members_as_percent_of_their_mean_size": 13.8}, "B2GP-PLYP-D3(BJ) against ωB97M-V": {"on_each_member's_sign": {"agree": 4, "disagree": 0}, "on_each_pair's_order": {"agree": 6, "disagree": 0}, "mean_difference": 0.165, "mean_absolute_difference_as_percent_of_the_mean_size": 1.4, "mean_absolute_difference_in_changes_between_members_as_percent_of_their_mean_size": 3.6}}}, {"quantity": "the threshold at 0 K of dissociative attachment, with the electron on what remains, in eV", "methods_and_checks": ["A threshold is the least energy that an electron has to bring for the parts at rest, with no barrier or resonance calculated, and a negative one means that the step gives out energy. Single points in PySCF, in a triple-zeta basis with diffuse functions (quadruple zeta for CCSD(T)), on ωB97X-D3(BJ) structures, with a shared spin–orbit shift and, unless the value is vertical, zero-point energy. A member may never have been made. Each ion has the lowest form that any start reached. Other isomers weren't searched for, and may lie lower. Thresholds of attachment aren't checked against measurements."], "members": [{"member": "e⁻ + CoH(iPr-amd) → CoH⁻ + iPr-amd (X = H)", "note": "The methods disagree on the spin of CoH⁻: the doublet is lower in B2GP-PLYP-D3(BJ), by up to 0.23 eV. The relaxed CoH⁻ is taken as the quartet in every method.", "ωB97M-V": 3.03, "PBE0-D3(BJ)": 2.92, "r²SCAN-D4": 2.71, "B2GP-PLYP-D3(BJ)": 3.54}, {"member": "e⁻ + CoF(iPr-amd) → CoF⁻ + iPr-amd (X = F)", "ωB97M-V": 2.62, "PBE0-D3(BJ)": 2.56, "r²SCAN-D4": 2.47, "B2GP-PLYP-D3(BJ)": 2.84}, {"member": "e⁻ + Co(NH2)(iPr-amd) → Co(NH2)⁻ + iPr-amd (X = NH2, amido)", "ωB97M-V": 3.08, "PBE0-D3(BJ)": 3.0, "r²SCAN-D4": 2.9, "B2GP-PLYP-D3(BJ)": 3.34}, {"member": "e⁻ + Co(iPr-amd)2 → Co(iPr-amd)⁻ + iPr-amd (X = iPr-amd, N,N'-diisopropylacetamidinato)", "note": "The methods disagree on the spin of Co(iPr-amd)⁻: the doublet is lower in B2GP-PLYP-D3(BJ), by up to 0.10 eV. The relaxed Co(iPr-amd)⁻ is taken as the quartet in every method.", "ωB97M-V": 3.85, "PBE0-D3(BJ)": 3.73, "r²SCAN-D4": 3.48, "B2GP-PLYP-D3(BJ)": 4.16}], "agreement": {"margin": 0.05, "all methods": {"on_each_member's_sign": {"agree": 4, "disagree": 0}, "on_each_pair's_order": {"agree": 5, "disagree": 1}}, "PBE0-D3(BJ) against ωB97M-V": {"on_each_member's_sign": {"agree": 4, "disagree": 0}, "on_each_pair's_order": {"agree": 5, "disagree": 0, "too_close_to_tell": 1}, "mean_difference": -0.0925, "mean_absolute_difference_as_percent_of_the_mean_size": 2.9, "mean_absolute_difference_in_changes_between_members_as_percent_of_their_mean_size": 5.6}, "r²SCAN-D4 against ωB97M-V": {"on_each_member's_sign": {"agree": 4, "disagree": 0}, "on_each_pair's_order": {"agree": 5, "disagree": 0, "too_close_to_tell": 1}, "mean_difference": -0.255, "mean_absolute_difference_as_percent_of_the_mean_size": 8.1, "mean_absolute_difference_in_changes_between_members_as_percent_of_their_mean_size": 21.4}, "B2GP-PLYP-D3(BJ) against ωB97M-V": {"on_each_member's_sign": {"agree": 4, "disagree": 0}, "on_each_pair's_order": {"agree": 5, "disagree": 0, "too_close_to_tell": 1}, "mean_difference": 0.325, "mean_absolute_difference_as_percent_of_the_mean_size": 10.3, "mean_absolute_difference_in_changes_between_members_as_percent_of_their_mean_size": 24.6}}}]}